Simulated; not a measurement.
{"step": "Ru(dmbd)(CO)3* + O* → Ru(CO)3* + CH3C(CH2)C(CH2)(CH3)O*", "abbreviations": {"dmbd": "2,3-dimethylbutadiene, C6H10"}, "face": "Ru(10-11)", "about": "Part of a network of reactions for the thermal atomic layer deposition of Ru on itself. The slab was cut from the crystal at rev-vdW-DF2's lattice (a = 2.711, c = 4.276 Å), and is 6.5 Å thick, with its lowest 50% of atoms held. In rev-vdW-DF2 its surface energy is 10% above that of the lowest face that was tried, (0001). In rev-vdW-DF2's tests of this slab with Cl, CO and an adatom, a finer k-mesh than the energies' moved an energy of adsorption by up to 0.02 eV (1.0%), a wider cell (where the site was the same) by 0.008 eV (0.4%), and more held layers by 0.09 eV (4.8%), where the percentages are of those energies' mean size.", "method": "Plane-wave PAW DFT in our DFT code. rev-vdW-DF2 made the structures and vibrations, from starts that learned potentials proposed, and r²SCAN+rVV10, optB88-vdW and RPBE are single points on those structures. optB88-vdW is close kin to rev-vdW-DF2, so their agreement shows little, and RPBE has no dispersion, so it binds large fragments too weakly. A star marks what is adsorbed. Each fragment is alone in its cell on a clean face, where a film that grows is crowded and rough. Energies are electronic, with no zero-point energy unless they say so. The slab is Ru96, with its lowest 48 atoms held, in a cell of 1.59 nm² by 25 Å, with a dipole correction. Its k-mesh is 2×2 shifted for structures and 2×2 shifted for energies, which are extrapolated from a Gaussian smearing of 0.2 eV. Each energy had a search for lower electronic states. rev-vdW-DF2's also tested for a magnet, and the other methods have spin only where it found one. Wavenumbers are with the slab held still, so by the reduced mass the stretch of a bond to one of its atoms is too low, by up to about half where that atom is much the lighter. Reactants and products are each at their lowest found, and apart, from runs that aren't among those timed here. For a metal complex that any cycle doses, a whole silane, H2, O2, O3 and N2O, that is only among the forms in which it lands from the gas. Atoms count as bonded within 1.22 times the sum of their covalent radii plus 0.1 Å, and hollows of different stacking aren't told apart.", "search": "The learned potential PET-MAD began 64 scans, and refined the lowest, which it also tried at 24 other places. Another learned potential climbed from 32 copies of the lowest tops. DFT tried 3 of the lowest paths, and a lower one may exist. Moves between sites and conformers are taken to be faster than the step. One calculator jumped between all these structures, which is the likely cause of any warning on its trajectory's energy.", "known_errors": ["Against 15 barriers of small molecules on Ru, Rh, Ir and NiAl, derived from measurements (three are those of functionals that match molecular beams, one of them RPBE), the mean absolute error was 0.41 eV (46% of the mean size) in rev-vdW-DF2, 0.50 (55%) in r²SCAN+rVV10, 0.35 (39%) in optB88-vdW and 0.16 (18%) in RPBE. On average rev-vdW-DF2 put the 7 from the gas 0.56 eV (77%) too low, the 5 splittings on the surface 0.29 eV (31%) too low and the 3 recombinations 0.28 eV (22%) too high. In rev-vdW-DF2, 29 differences between them of over 0.2 eV (0.87 on average) were 58% off, and 86% had the right sign. So rev-vdW-DF2 missed our pass mark (0.2 eV and 25%, with differences under 50% off and 85% right in sign). RPBE met it. Trends between faces are barely tested. No measured case had a halogen, a precursor or a large ligand, or was on Mo or a silicide.", "In all 26 whole reactions that were checked against tabulated enthalpies (of metal halides, carbonyls and RuO₄), all four methods put the way from the gaseous precursor to the film too far uphill, by a mean 1.6 to 1.9 eV a molecule (47% to 57% of the mean size). Their spread doesn't show this error, and how it's shared among the steps is unknown.", "A random 162 steps were searched again on PET-MAD alone, about three times as hard and from another seed. In rev-vdW-DF2 its top was over 0.1 eV lower (about 14% of a typical barrier) in 24, and that much higher in 11. Only 10 of the lower ones were converged saddles that lead to the products, and those were at most 0.5 eV lower.", "As a test of the program alone, VASP made r²SCAN+rVV10 single points on the same structures for 1099 steps of smaller fragments without spin. Its barriers differed from our DFT code's by a mean 0.004 eV (0.6% of their mean size), and by at most 0.03."], "outcome": "The top is a saddle that was converged on DFT's forces, with a negative curvature along its mode. DFT relaxations from its two sides gave the structures before and after it. Those could stop at 0.05 eV/Å, so either may be a shelf and no true minimum.", "top_above_the_reactants_eV": {"rev-vdW-DF2": 2.24, "r²SCAN+rVV10": 2.44, "optB88-vdW": 2.03, "RPBE": 1.92, "range": "0.52 eV, 24% of their mean size (0.41 eV without RPBE)"}, "reaction_energy_eV": {"rev-vdW-DF2": 0.79, "r²SCAN+rVV10": 0.85, "optB88-vdW": 0.78, "RPBE": 0.81, "range": "0.07 eV, 9% of their mean size (0.07 eV without RPBE)", "signs": "agree"}, "rates": {"about": "By transition-state theory, at kT/h over the highest in free energy of the top and the two sides, with no tunnelling, diffusion or count of equivalent paths. Where two fragments meet, a constant is per site, and is to be multiplied by both coverages. The adsorbate's atoms vibrate harmonically on a rigid slab, with imaginary modes and those under 50 cm⁻¹ raised to that, which understates the entropy of what is loosely bound.", "°C": [200, 300, 400], "forward": {"rev-vdW-DF2_zero_point_change_to_the_top_eV": -0.01, "rev-vdW-DF2_prefactor_over_the_top_at_300_°C_per_s": "1.1e+14", "log10_rate_constant_per_s": {"rev-vdW-DF2": [-9.8, -5.6, -2.6], "r²SCAN+rVV10": [-12.0, -7.3, -4.1], "optB88-vdW": [-7.5, -3.7, -1.0], "RPBE": [-6.5, -2.8, -0.2], "range": [5.5, 4.5, 3.9], "range_without_RPBE": [4.5, 3.6, 3.1]}}, "backward": {"rev-vdW-DF2_zero_point_change_to_the_top_eV": 0.03, "rev-vdW-DF2_prefactor_over_the_top_at_300_°C_per_s": "1.5e+14", "log10_rate_constant_per_s": {"rev-vdW-DF2": [-1.7, 1.2, 3.2], "r²SCAN+rVV10": [-3.2, -0.1, 2.1], "optB88-vdW": [0.5, 3.0, 4.7], "RPBE": [1.9, 4.1, 5.7], "range": [5.1, 4.2, 3.6], "range_without_RPBE": [3.7, 3.1, 2.6]}}}, "in_rev-vdW-DF2": {"apart": {"Ru(dmbd)(CO)3*": "Ru to 4 Ru; C to 2 Ru (×2); H to 1 Ru (×2); C to 1 Ru (×2); O to 2 Ru", "O*": "O to 3 Ru", "Ru(CO)3*": "Ru to 4 Ru; C to 4 Ru; C to 2 Ru; O to 2 Ru", "CH3C(CH2)C(CH2)(CH3)O*": "C to 2 Ru (×2); C to 1 Ru; H to 1 Ru; O to 2 Ru"}, "along_the_path": {"before": {"eV_against_the_top_on_the_structures_mesh": -1.07, "parting_Ru1–C11_Å": 2.39, "forming_C5–O24_Å": 2.81, "bonded": "Ru to 4 Ru; C to 2 Ru (×3); H to 1 Ru; C to 1 Ru; O to 1 Ru; O to 2 Ru; O to 3 Ru"}, "top": {"eV_against_the_top_on_the_structures_mesh": 0.0, "parting_Ru1–C11_Å": 3.57, "forming_C5–O24_Å": 1.79, "bonded": "Ru to 4 Ru; C to 1 Ru; C to 2 Ru (×2); O to 1 Ru; O to 2 Ru; O to 3 Ru"}, "after": {"eV_against_the_top_on_the_structures_mesh": -0.24, "parting_Ru1–C11_Å": 4.96, "forming_C5–O24_Å": 1.48, "bonded": "Ru to 4 Ru; C to 2 Ru (×3); H to 1 Ru; O to 2 Ru (×3)"}}, "at_the_top": {"bonds_to_the_slab_Å": {"Ru1–Ru(s)": [2.58, 2.62, 2.67, 2.69], "C2–Ru(s)": [2.17], "C20–Ru(s)": [2.03, 2.15], "O21–Ru(s)": [2.22], "C22–Ru(s)": [2.04, 2.05], "O23–Ru(s)": [2.22, 2.26], "O24–Ru(s)": [2.06, 2.07, 2.15]}, "own_bonds_Å": {"C2–C5": 1.48, "C5–C6": 1.51, "C5–C10": 1.49, "C10–C11": 1.35, "C10–C14": 1.51, "Ru1–C18": 1.89, "C18–O19": 1.16, "Ru1–C20": 2.09, "C20–O21": 1.27, "Ru1–C22": 2.15, "C22–O23": 1.31}, "bader_charge_e": -1.88, "bader_charges_e": {"Ru1": 0.47, "C2": -0.17, "C5": 0.17, "C6": 0.02, "C10": 0.02, "C11": -0.04, "C14": 0.03, "C18": 0.89, "O19": -1.11, "C20": 0.36, "O21": -1.07, "C22": 0.23, "O23": -1.04, "O24": -0.85}, "work_function_eV": {"clean": 5.2, "with_it": 4.84}, "d_band_centre_of_the_bonded_atoms_when_clean_eV": -1.38, "largest_move_of_a_slab_atom_Å": 0.18, "wavenumbers_cm-1": "287i 39 45 48 62 81 109 125 127 134 153 172 188 205 235 237 252 263 293 297 321 327 371 375 397 399 418 430 437 464 465 487 489 497 512 577 618 696 726 895 897 934 966 972 994 1011 1029 1142 1157 1204 1296 1298 1345 1360 1378 1402 1415 1420 1435 1446 1612 1948 2924 2941 2948 2981 2998 3009 3038 3040 3059 3140", "structure_Å": "Ru1 0.00 0.00 1.74; C2 4.72 -0.83 2.18; H3 3.83 -1.41 2.44; H4 5.62 -1.46 2.29; C5 4.84 0.49 2.83; C6 6.23 0.85 3.29; H7 6.35 1.93 3.45; H8 6.42 0.33 4.25; H9 6.98 0.51 2.56; C10 3.73 1.03 3.67; C11 2.70 0.27 4.06; H12 1.92 0.68 4.70; H13 2.61 -0.79 3.81; C14 3.85 2.47 4.11; H15 2.90 2.82 4.53; H16 4.63 2.58 4.88; H17 4.12 3.12 3.27; C18 -0.83 0.66 3.30; O19 -1.36 1.09 4.24; C20 1.23 1.65 1.38; O21 1.81 2.68 1.83; C22 -1.32 -1.62 1.24; O23 -2.13 -2.60 1.56; O24 4.71 1.53 1.38; Ru(s) 1.82 0.33 -0.21; Ru(s) 0.11 -1.81 -0.23; Ru(s) -0.27 1.99 0.05; Ru(s) -1.97 -0.08 0.07; Ru(s) 4.46 -0.11 0.15; Ru(s) 1.54 4.06 0.11; Ru(s) -1.64 -3.88 -0.23; Ru(s) -3.72 -2.17 0.08; Ru(s) 3.62 2.36 -0.28; Ru(s) 6.20 2.02 0.04"}}, "notes": ["Whatever has over nine atoms other than H is in a wider cell than the rest. Each energy is taken against its own cell's clean slab."], "notes_on_the_results": {"doubts": ["Ru(CO)3* has a ligand that touches its Ru only by another atom than the usual C, which is 2.82 Å away."]}, "run_times": ["a search for a fragment's poses with the learned potential PET-MAD (119 atoms): 2,431 s on 16 vCPUs (AMD EPYC).", "a search for a step's saddles with the learned potential PET-MAD (120 atoms): 6,410 s on 16 vCPUs (Intel Xeon).", "rev-vdW-DF2 search for a saddle and its ends in our DFT code, with the learned potential PET-MAD choosing the steps, 2 runs (120 atoms): 1,633 to 4,086 s each on 16 vCPUs (AMD EPYC, Intel Xeon).", "rev-vdW-DF2 relaxation of a slab in our DFT code (96 atoms): 107 s on 16 vCPUs (Intel Xeon).", "rev-vdW-DF2 single point on a slab in our DFT code, with a search for lower electronic states, 3 runs (96 to 120 atoms): 45 to 975 s each on 16 vCPUs (AMD EPYC, Intel Xeon).", "r²SCAN+rVV10 single point on a slab in our DFT code, with a search for lower electronic states, 2 runs (96 to 120 atoms): 422 to 688 s each on 16 vCPUs (Intel Xeon).", "optB88-vdW single point on a slab in our DFT code, with a search for lower electronic states, 2 runs (96 to 120 atoms): 58 to 251 s each on 16 vCPUs (AMD EPYC, Intel Xeon).", "RPBE single point on a slab in our DFT code, with a search for lower electronic states, 2 runs (96 to 120 atoms): 39 to 112 s each on 16 vCPUs (AMD EPYC, Intel Xeon).", "searches for saddles and their ends with a learned potential, and not DFT (120 atoms): 27 s on one shared H100.", "rev-vdW-DF2 force constants of an adsorbate by finite differences in our DFT code, 4 runs (120 atoms): 1,675 to 4,826 s each on 16 vCPUs (AMD EPYC, Intel Xeon)."]}